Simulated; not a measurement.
{"material": "amorphous Al₅₆Si₄₄ oxynitride with 29% N", "nominal_atomic_percent": {"Al": 22.38, "N": 17.41, "O": 42.62, "Si": 17.58}, "how_its_cells_were_made": "The learned potential PET-MAD-S 1.6 cooled 6 melts of about 100 atoms (starting temperature 3600 to 4000 K) at 79 to 89 K/ps, with its pressure corrected to DFT's, to 45% of their starting temperature, and then to 300 K in a few ps. VASP, in r²SCAN+rVV10 without spin, then relaxed each glass's atoms and volume at 0 K. Springs kept the hot anions from pairing. So fast a quench leaves more disorder than a real glass has, and the composition may really crystallise or unmix.", "cell": "Number 2 of 6. One cell's values scatter about the glass's.", "atoms_in_the_cell": {"Al": 22, "N": 18, "O": 42, "Si": 18}, "structure": {"method": "A learned potential's quench, last relaxed in r²SCAN+rVV10 by our DFT code.", "cubic_cell_side_angstrom": 10.481, "positions_angstrom": {"Al": [[2.29, 7.62, 1.69], [8.56, 4.44, 0.54], [9.78, 5.39, 3.49], [5.02, 2.69, 8.35], [2.06, 8.56, 4.59], [3.15, 4.57, 8.29], [5.5, 10.34, 7.93], [9.96, 8.63, 3.49], [8.24, 10.13, 6.02], [4.67, 7.55, 3.86], [5.77, 5.76, 10.25], [1.82, 1.62, 2.42], [3.71, 3.53, 0.81], [7.47, 6.62, 4.41], [5.66, 2.06, 2.57], [8.77, 6.97, 8.71], [7.93, 3.66, 5.29], [6.94, 9.76, 3.23], [4.1, 7.59, 9.11], [4.68, 4.35, 5.54], [8.69, 1.11, 3.67], [8.19, 7.41, 1.58]], "N": [[2.22, 3.5, 2.09], [7.14, 0.96, 2.45], [7.28, 5.7, 1.03], [4.52, 5.79, 8.75], [4.83, 1.48, 4.18], [0.44, 9.54, 10.01], [5.92, 6.32, 3.46], [4.9, 8.64, 7.82], [8.59, 9.78, 4.21], [2.59, 7.75, 10.23], [9.19, 4.89, 9.22], [8.99, 7.05, 3.28], [0.69, 4.44, 4.32], [9.86, 10.47, 6.87], [6.52, 3.95, 8.52], [4.55, 2.02, 1.17], [7.01, 6.75, 8.18], [1.75, 5.94, 2.29]], "O": [[4.01, 3.63, 7.04], [3.56, 4.51, 4.27], [5.4, 7.5, 10.44], [3.2, 7.28, 4.67], [8.22, 4.98, 4.27], [3.65, 3.34, 9.49], [7.1, 9.66, 7.35], [5.05, 9.92, 0.7], [5.32, 1.07, 9.25], [1.42, 8.59, 7.75], [4.03, 7.9, 2.14], [1.29, 8.56, 2.93], [0.19, 6.87, 9.33], [2.97, 9.97, 5.09], [3.02, 0.31, 2.62], [8.49, 4.36, 6.74], [8.89, 2.24, 8.14], [6.91, 7.82, 5.63], [9.92, 4.64, 1.73], [9.37, 7.89, 7.33], [8.47, 0.25, 0.02], [1.51, 5.03, 7.9], [8.03, 2.81, 0.47], [5.23, 9.39, 3.83], [9.17, 2.56, 4.62], [6.32, 3.65, 2.79], [9.37, 8.97, 1.75], [4.81, 4.97, 1.12], [1.23, 4.59, 10.31], [5.6, 5.64, 6.22], [9.57, 1.45, 2.2], [1.11, 1.74, 4.02], [7.31, 1.08, 5.45], [5.22, 1.34, 6.95], [2.97, 0.29, 9.86], [8.56, 7.99, 10.23], [1.18, 1.4, 0.83], [6.75, 8.49, 1.94], [0.88, 1.41, 8.7], [6.18, 3.29, 5.46], [0.46, 2.55, 6.47], [0.43, 8.5, 5.28]], "Si": [[0.35, 2.85, 4.88], [1.36, 0.57, 10.0], [0.06, 8.9, 6.85], [5.26, 8.46, 1.22], [3.91, 0.09, 3.95], [8.26, 3.75, 8.2], [5.82, 1.69, 5.48], [6.09, 5.14, 2.28], [1.09, 4.64, 1.42], [1.26, 8.2, 9.34], [10.25, 1.5, 7.53], [2.19, 4.71, 3.49], [5.95, 5.47, 7.78], [0.43, 5.24, 9.06], [8.3, 1.4, 1.2], [9.37, 9.4, 0.2], [6.43, 8.08, 7.2], [4.36, 0.77, 0.12]]}}, "density": {"method": "The volume that VASP's r²SCAN+rVV10 gave after the learned potential's quench.", "known_error": "It was 4% from the measured density (root mean square) in 45 oxide glasses and dense films.", "g_per_cm3": 2.92}, "thermal_conductivity": {"method": "Calculated by the harmonic theory of Allen and Feldman, in r²SCAN+rVV10 without spin, by our plane-wave PAW DFT code. That relaxed the cell's atoms again at its volume, to 0.003 eV/Å, and found its force constants by perturbation theory, at 500 eV and Γ. They were interpolated to 4×4×4 wavevectors, with the long-ranged forces of the Born charges. A mode's diffusivity sums its couplings to the others by the heat flux, and we gave that sum's delta function a Gaussian's standard deviation of 1.6 meV, which is four spacings of the lower half of the modes. The modes have Bose–Einstein statistics, and the structure is frozen at every temperature. Anharmonicity, the long free paths of sound waves, any electrons' heat and a film's interfaces are left out.", "known_error": "It usually reads low, and it failed its check on films. For about 55 bulk oxide glasses at room temperature, it gave a median 0.8 of the measured value, and 0.65 to 1.1 for eight in ten. About a quarter of those were measured as diffusivities, which we multiplied by our own heat capacities. For 19 oxide and nitride films the median was 0.8 too, but that range was 0.5 to 1.6, and it predicted the changes between one laboratory's films no better than assuming none. In–Zn and In–Ga–Zn oxides read 0.45 to 0.75, and no oxide of Hf or Zr could be checked. Other temperatures are nearly unchecked, and the cold values can be much lower still, as Si₃N₄'s was at 100 K.", "at_300_k_w_per_m_k": 1.25, "along_x_y_and_z_at_300_k_w_per_m_k": [1.21, 1.31, 1.22], "by_temperature_w_per_m_k": {"100 K": 0.494, "150 K": 0.77, "200 K": 0.977, "250 K": 1.13, "300 K": 1.25, "400 K": 1.4, "500 K": 1.49, "600 K": 1.54}}, "dielectric_response": {"method": "Perturbation theory in r²SCAN+rVV10 by our DFT code, on a shifted 2×2×2 mesh, with the ions' part from the harmonic modes at Γ. One soft mode can dominate that part in a cell.", "known_error": "These weren't themselves checked against measurements. In 356 oxide cells both constants were a median 2% above those of a method in VASP, whose static constant erred by about 25% against measured oxides. That one was 1.6 to 1.8 times too high for five of nine films with much La or Zr, and only 0.4 to 0.6 of the four highest measured constants, those of Nb₂O₅, SrTa₂O₆, LaLuO₃ and a bismuth borate.", "electronic_dielectric_constant": 3.04, "static_dielectric_constant": 7.1, "mean_born_charges_e": {"Al": 2.73, "N": -2.15, "O": -1.86, "Si": 3.16}}, "run_times": ["r²SCAN+rVV10 relaxation, perturbation theory with a field and Allen–Feldman sums in our DFT code (100 atoms): 453 s on 16 vCPUs (AMD EPYC)."]}